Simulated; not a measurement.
{"formula": "LaTiO2N", "space_group": "P1", "property": "Bader charges", "method": {"name": "r²SCAN, with Bader's analysis of the density", "program": "our DFT code", "known_error": "In our tests on over 100 crystals, our DFT code's and VASP's mean charges of an element differed by 0.01 e in the median, and by about 0.3 e at most, in perchlorates, where our DFT code's match a calculation with all the electrons."}, "notes": ["Sites are numbered by element in the order of the structure's list, and are given only where an element's atoms differ by 0.05 e or more.", "A Bader charge is not an oxidation state: in a salt it's usually smaller, and in an alloy it also counts how the atoms share the space.", "Our own script averages the atoms' charges, and gives any maximum of the density on a bond between two like atoms of a non-metal or metalloid to those atoms."], "caution": "The crystal's structure or ground state is in some doubt; see the notes after the results.", "values": {"mean_charges_e": {"La": 2.07, "Ti": 2.2, "O": -1.33, "N": -1.61}, "charges_of_unlike_sites_e": {"Ti1": 2.14, "Ti2": 2.16, "Ti3": 2.32, "Ti4": 2.2, "N1": -1.65, "N2": -1.59, "N3": -1.65, "N4": -1.55}, "mean_basin_volumes_Å3": {"La": 17.7, "Ti": 6.9, "O": 12.1, "N": 12.8}}, "structure": {"cell": {"a": 5.604, "b": 5.589, "c": 7.862, "alpha": 90.12, "beta": 89.87, "gamma": 91.03}, "sites": [["La", "1a", 0, 0, 0], ["La", "1a", -0.0042, 0.9979, 0.531], ["La", "1a", 0.5045, 0.4951, 0.5276], ["La", "1a", 0.502, 0.4914, 0.0021], ["Ti", "1a", 0.009, 0.5025, 0.763], ["Ti", "1a", 0.491, 0.9845, 0.7668], ["Ti", "1a", 0.5001, 0.9928, 0.2616], ["Ti", "1a", 1.0047, 0.4967, 0.2732], ["O", "1a", 0.2376, 0.753, 0.204], ["O", "1a", 0.2613, 0.2502, 0.24], ["O", "1a", 0.4402, -0.0466, 0.4983], ["O", "1a", 0.5557, 0.0331, 0.0129], ["O", "1a", 0.7338, 0.2478, 0.7105], ["O", "1a", 0.7281, 0.7285, 0.2614], ["O", "1a", 0.7543, 0.2242, 0.3037], ["O", "1a", 0.933, 0.4434, 0.0089], ["N", "1a", 0.2373, 0.2304, 0.7658], ["N", "1a", 0.2558, 0.7347, 0.8066], ["N", "1a", 0.7529, 0.752, 0.7475], ["N", "1a", 1.0477, 0.5256, 0.5004]], "relaxed_in": "r²SCAN", "starting_structure": "a calculated one from the Materials Project"}, "ground_state": {"method": "r²SCAN", "program": "our DFT code", "energy_above_hull_meV_per_atom": 28, "magnetic_order": "none"}, "notes_on_the_results": {"notes": ["The remaining notes are on the crystal's structure and ground state.", "The crystal's relaxation moved far from the starting structure.", "The crystal lies 28 meV per atom above another structure of this formula, one from the Materials Project in space group I2_12_12_1.", "At its size, the gap in r²SCAN is typically 20 to 40% too narrow, by our tests, and can be under half the real one."]}, "run_times": {"this_property": ["Our DFT code, r²SCAN single point with Bader charges (20 atoms, 150 k-points): 45 s on 16 vCPUs (Intel Xeon)."]}}